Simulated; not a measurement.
{"formula": "Cs2NaScSb2", "space_group": "Ibam", "property": "Mössbauer parameters", "of": {"nucleus": "121Sb"}, "method": {"name": "r²SCAN+rVV10", "program": "dft", "known_error": "In our tests its isomer shifts missed 16 measured ones by 0.5 mm/s on average, and its quadrupole couplings missed 83 measured ones of various elements, three of them Sb's, by 10% in the median."}, "notes": ["The parameters are for atoms at rest. Velocities are for the γ ray of 37.13 keV. The coupling is eQVzz, for the ground level's tabulated quadrupole moment Q of −543 mb (Stone, IAEA, INDC(NDS)-0833, 2021).", "The isomer shift is against InSb, from the density at the nucleus by a straight line that is fitted to the measured shifts of 16 sites. In our tests that line put InSb itself at +0.47 mm/s, and not at zero. How well it ranks similar crystals hasn't been tested.", "Spin–orbit coupling is left out, which can move the gradients at and beside Sb. In our tests it moved some heavy elements' by next to nothing, and Bi's in Bi₂Se₃ by over half.", "The remaining notes are on the crystal's structure and ground state.", "The gap in r²SCAN+rVV10 is typically 20 to 30% too narrow, by our tests."], "structure": {"cell": {"a": 7.416, "b": 17.178, "c": 7.292}, "sites": [["Cs", "8j", 0.2182, 0.1788, 0], ["Na", "4a", 0, 0, 0.25], ["Sc", "4b", 0.5, 0, 0.25], ["Sb", "8j", 0.2156, 0.4092, 0]], "relaxed_in": "r²SCAN+rVV10", "starting_structure": "a calculated one from the Alexandria database"}, "values": {"sites": {"Sb": {"isomer_shift_mm_per_s": 1.2, "quadrupole_coupling_mm_per_s": -3.77, "Vzz_1e21_V_per_m2": 8.6, "asymmetry": 0.15, "Vzz_axis": "at 88° to its shortest bond (to Sc)"}}}, "ground_state": {"method": "r²SCAN+rVV10", "program": "dft", "energy_above_hull_meV_per_atom": 0, "magnetic_order": "none"}, "notes_on_the_results": {"notes": ["By Löwdin's projections, Sb's valence shell holds 1.62 s and 4.20 p electrons, of which the p orbital along the axis of Vzz holds 1.39 electrons, and the two across it 1.40 each on average. These counts move charge from anions to cations, so they compare only between sites with like neighbours, and to about 0.03 electron. In our tests an imbalance of under 0.2 electron followed the gradient poorly. In a few test crystals an s electron was worth about −19 mm/s of shift, and a p electron +1."]}, "run_times": {"this_property": ["r²SCAN+rVV10 single point with electric field gradients (12 atoms, 75 k-points): 18 s on 4 vCPUs (AMD EPYC).", "r²SCAN+rVV10 single point (12 atoms, 75 k-points): 23 s on 4 vCPUs (AMD EPYC).", "Together these used 2.7 vCPU-minutes."]}}